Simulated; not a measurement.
{"formula": "Mg48Si34O85(OH)62", "space_group": "Pm", "property": "relaxed structure and ground state", "method": {"name": "PBEsol", "program": "dft", "in_general": "The crystal is relaxed with density functional theory in a plane-wave PAW code, using PBEsol, a GGA functional, with spin. DFT starts from a learned potential's guess (PET-MAD or PET-OMat) where that lies near the starting structure, and from the starting structure too where the guess goes far. A few collinear magnetic orders are tried wherever a moment survives, and the relaxation keeps the starting symmetry unless such an order lowers it. All this is at 0 K, for perfectly ordered crystals, without zero-point energy, spin–orbit coupling, a Hubbard U or long-range dispersion forces."}, "structure": {"cell": {"a": 7.24, "b": 9.256, "c": 43.487, "beta": 91.02}, "sites": [["Mg", "1a", 0, 0, 0], ["Mg", "1a", -0.0001, 0, 0.2495], ["Mg", "1a", 0.021, 0, 0.1245], ["Mg", "1a", 0.835, 0, 0.6267], ["Mg", "1a", 0.8392, 0, 0.5023], ["Mg", "1a", 0.8642, 0, 0.7508], ["Mg", "1a", 0.9006, 0, 0.377], ["Mg", "1a", 0.9344, 0, 0.8753], ["Mg", "1b", 0.0161, 0.5, 0.0622], ["Mg", "1b", 0.0164, 0.5, 0.1869], ["Mg", "1b", 0.833, 0.5, 0.5645], ["Mg", "1b", 0.8447, 0.5, 0.6887], ["Mg", "1b", 0.8559, 0.5, 0.4397], ["Mg", "1b", 0.8929, 0.5, 0.8132], ["Mg", "1b", 0.9553, 0.5, 0.3123], ["Mg", "1b", 0.974, 0.5, 0.9376], ["Mg", "2c", -0.0088, 0.3343, 0.2499], ["Mg", "2c", 0.0031, 0.3348, 1.0004], ["Mg", "2c", 0.0159, 0.1654, 0.0627], ["Mg", "2c", 0.0129, 0.1655, 0.1874], ["Mg", "2c", 0.0195, 0.3345, 0.125], ["Mg", "2c", 0.8356, 0.3346, 0.6262], ["Mg", "2c", 0.8349, 0.1655, 0.5641], ["Mg", "2c", 0.8442, 0.1654, 0.6883], ["Mg", "2c", 0.8427, 0.3345, 0.5018], ["Mg", "2c", 0.8606, 0.3348, 0.7504], ["Mg", "2c", 0.8645, 0.1656, 0.4393], ["Mg", "2c", 0.8933, 0.166, 0.8125], ["Mg", "2c", 0.8981, 0.3344, 0.3763], ["Mg", "2c", 0.9347, 0.3356, 0.8754], ["Mg", "2c", 0.9573, 0.1655, 0.3131], ["Mg", "2c", 0.9737, 0.1659, 0.9382], ["H", "1a", 0.1225, 0, 0.5455], ["H", "1a", 0.1276, 0, 0.6676], ["H", "1a", 0.1603, 0, 0.4241], ["H", "1a", 0.1689, 0, 0.7899], ["H", "1a", 0.226, 0, 0.9144], ["H", "1a", 0.24, 0, 0.2939], ["H", "1a", 0.2777, 0, 0.0389], ["H", "1a", 0.2832, 0, 0.1653], ["H", "1a", 0.5676, 0, 0.5868], ["H", "1a", 0.584, 0, 0.7123], ["H", "1a", 0.5886, 0, 0.4595], ["H", "1a", 0.6417, 0, 0.8363], ["H", "1a", 0.6705, 0, 0.332], ["H", "1a", 0.6972, 0, 0.9604], ["H", "1a", 0.7231, 0, 0.2046], ["H", "1a", 0.7313, 0, 0.0828], ["H", "1b", 0.1212, 0.5, 0.6065], ["H", "1b", 0.1323, 0.5, 0.4846], ["H", "1b", 0.1415, 0.5, 0.7286], ["H", "1b", 0.2015, 0.5, 0.8525], ["H", "1b", 0.1847, 0.5, 0.3577], ["H", "1b", 0.26, 0.5, 0.976], ["H", "1b", 0.2669, 0.5, 0.2297], ["H", "1b", 0.2857, 0.5, 0.102], ["H", "1b", 0.5716, 0.5, 0.6495], ["H", "1b", 0.5718, 0.5, 0.5237], ["H", "1b", 0.605, 0.5, 0.7751], ["H", "1b", 0.615, 0.5, 0.3956], ["H", "1b", 0.6673, 0.5, 0.898], ["H", "1b", 0.6949, 0.5, 0.2656], ["H", "1b", 0.7213, 0.5, 0.0218], ["H", "1b", 0.7323, 0.5, 0.1437], ["H", "2c", 0.2262, 0.3254, 0.915], ["H", "2c", 0.2311, 0.3236, 0.2943], ["H", "2c", 0.2597, 0.1727, 0.979], ["H", "2c", 0.2789, 0.3246, 0.0422], ["H", "2c", 0.2678, 0.1802, 0.2301], ["H", "2c", 0.283, 0.322, 0.1672], ["H", "2c", 0.2859, 0.1766, 0.1047], ["H", "2c", 0.5722, 0.1779, 0.522], ["H", "2c", 0.5674, 0.323, 0.5842], ["H", "2c", 0.5711, 0.1759, 0.6464], ["H", "2c", 0.5827, 0.3252, 0.7088], ["H", "2c", 0.5877, 0.3203, 0.4594], ["H", "2c", 0.6054, 0.1722, 0.772], ["H", "2c", 0.6243, 0.176, 0.3953], ["H", "2c", 0.6421, 0.3254, 0.8362], ["Si", "2c", 0.2189, 0.1658, 0.6068], ["Si", "2c", 0.2202, 0.3343, 0.5465], ["Si", "2c", 0.2251, 0.3342, 0.6672], ["Si", "2c", 0.2301, 0.1653, 0.4864], ["Si", "2c", 0.2392, 0.1656, 0.7275], ["Si", "2c", 0.2501, 0.3359, 0.4269], ["Si", "2c", 0.2616, 0.3352, 0.7872], ["Si", "2c", 0.3027, 0.1644, 0.8466], ["Si", "2c", 0.2947, 0.1653, 0.3677], ["Si", "2c", 0.5654, 0.1645, 0.9036], ["Si", "2c", 0.5619, 0.3346, 0.3217], ["Si", "2c", 0.6038, 0.3353, 0.9629], ["Si", "2c", 0.6057, 0.1633, 0.2624], ["Si", "2c", 0.6234, 0.1655, 0.0226], ["Si", "2c", 0.6258, 0.3353, 0.2029], ["Si", "2c", 0.6337, 0.3344, 0.0828], ["Si", "2c", 0.6347, 0.1654, 0.143], ["O", "1a", -0.0112, 0, 0.5444], ["O", "1a", -0.0061, 0, 0.6675], ["O", "1a", 0.0274, 0, 0.4209], ["O", "1a", 0.0352, 0, 0.7906], ["O", "1a", 0.0912, 0, 0.9146], ["O", "1a", 0.1061, 0, 0.2947], ["O", "1a", 0.1438, 0, 0.0408], ["O", "1a", 0.1494, 0, 0.1669], ["O", "1a", 0.3037, 0, 0.6038], ["O", "1a", 0.3159, 0, 0.4832], ["O", "1a", 0.3225, 0, 0.7238], ["O", "1a", 0.3732, 0, 0.8378], ["O", "1a", 0.3739, 0, 0.3667], ["O", "1a", 0.4944, 0, 0.9123], ["O", "1a", 0.5178, 0, 0.263], ["O", "1a", 0.5493, 0, 0.1458], ["O", "1a", 0.5397, 0, 0.0264], ["O", "1a", 0.7013, 0, 0.5849], ["O", "1a", 0.7179, 0, 0.7103], ["O", "1a", 0.7226, 0, 0.4587], ["O", "1a", 0.7766, 0, 0.8363], ["O", "1a", 0.8045, 0, 0.3317], ["O", "1a", 0.831, 0, 0.96], ["O", "1a", 0.8566, 0, 0.2065], ["O", "1a", 0.8651, 0, 0.0832], ["O", "1b", -0.0012, 0.5, 0.4828], ["O", "1b", 0.0078, 0.5, 0.7289], ["O", "1b", 0.0678, 0.5, 0.8522], ["O", "1b", 0.0506, 0.5, 0.3577], ["O", "1b", 0.1259, 0.5, 0.9777], ["O", "1b", 0.1329, 0.5, 0.2305], ["O", "1b", 0.1518, 0.5, 0.1038], ["O", "1b", 0.3054, 0.5, 0.5434], ["O", "1b", 0.3093, 0.5, 0.6641], ["O", "1b", 0.3431, 0.5, 0.7822], ["O", "1b", 0.3379, 0.5, 0.4239], ["O", "1b", 0.4888, 0.5, 0.3181], ["O", "1b", 0.5221, 0.5, 0.9681], ["O", "1b", 0.5394, 0.5, 0.2052], ["O", "1b", 0.5491, 0.5, 0.086], ["O", "1b", 0.7054, 0.5, 0.6476], ["O", "1b", 0.7056, 0.5, 0.5221], ["O", "1b", 0.7391, 0.5, 0.7733], ["O", "1b", 0.7489, 0.5, 0.3946], ["O", "1b", 0.801, 0.5, 0.8985], ["O", "1b", 0.8279, 0.5, 0.2684], ["O", "1b", 0.8551, 0.5, 0.0217], ["O", "1b", 0.866, 0.5, 0.1448], ["O", "1b", 0.9875, 0.5, 0.606], ["O", "2c", -0.002, 0.1661, 0.6061], ["O", "2c", -0.0007, 0.3341, 0.5447], ["O", "2c", 0.0043, 0.3337, 0.6675], ["O", "2c", 0.0095, 0.1653, 0.4834], ["O", "2c", 0.0185, 0.1665, 0.7288], ["O", "2c", 0.0303, 0.3363, 0.4219], ["O", "2c", 0.0415, 0.3335, 0.79], ["O", "2c", 0.0775, 0.1717, 0.3592], ["O", "2c", 0.0847, 0.1669, 0.853], ["O", "2c", 0.0922, 0.3313, 0.9151], ["O", "2c", 0.0972, 0.3318, 0.2943], ["O", "2c", 0.1255, 0.167, 0.9783], ["O", "2c", 0.134, 0.1693, 0.2305], ["O", "2c", 0.1447, 0.3321, 0.0414], ["O", "2c", 0.149, 0.3315, 0.1672], ["O", "2c", 0.1518, 0.1682, 0.1042], ["O", "2c", 0.3043, 0.2641, 0.5787], ["O", "2c", 0.3073, 0.2374, 0.6386], ["O", "2c", 0.3091, 0.2334, 0.5191], ["O", "2c", 0.3177, 0.2625, 0.6986], ["O", "2c", 0.3223, 0.2698, 0.4602], ["O", "2c", 0.3364, 0.2357, 0.7586], ["O", "2c", 0.3636, 0.2702, 0.8182], ["O", "2c", 0.3477, 0.2289, 0.402], ["O", "2c", 0.435, 0.2213, 0.875], ["O", "2c", 0.4265, 0.2601, 0.3461], ["O", "2c", 0.503, 0.2708, 0.9318], ["O", "2c", 0.5041, 0.2557, 0.2892], ["O", "2c", 0.5277, 0.2349, 0.9913], ["O", "2c", 0.5323, 0.2376, 0.2301], ["O", "2c", 0.5431, 0.2636, 0.0512], ["O", "2c", 0.5458, 0.2639, 0.1706], ["O", "2c", 0.5492, 0.2364, 0.111], ["O", "2c", 0.7015, 0.3318, 0.5846], ["O", "2c", 0.7052, 0.168, 0.6471], ["O", "2c", 0.7062, 0.1686, 0.5218], ["O", "2c", 0.7168, 0.3322, 0.7098], ["O", "2c", 0.7215, 0.3307, 0.4587], ["O", "2c", 0.7396, 0.1669, 0.7727], ["O", "2c", 0.7582, 0.1681, 0.395], ["O", "2c", 0.7761, 0.3313, 0.8358], ["O", "2c", 0.7838, 0.167, 0.8977], ["O", "2c", 0.7789, 0.3277, 0.3302], ["O", "2c", 0.8241, 0.3335, 0.9606], ["O", "2c", 0.8255, 0.1642, 0.2674], ["O", "2c", 0.8441, 0.1664, 0.0217], ["O", "2c", 0.8464, 0.3346, 0.2058], ["O", "2c", 0.8556, 0.1659, 0.1445], ["O", "2c", 0.8546, 0.3338, 0.0831]], "relaxed_in": "PBEsol", "starting_structure": "a measured one from the Crystallography Open Database", "before_relaxation": {"space_group": "Pm", "cell": {"a": 7.263, "b": 9.251, "c": 43.505, "beta": 91.32}, "sites": [["Mg", "1a", 0, 0, 0], ["Mg", "1a", 0.0065, 0, 0.2498], ["Mg", "1a", 0.0219, 0, 0.1245], ["Mg", "1a", 0.8448, 0, 0.6256], ["Mg", "1a", 0.8573, 0, 0.5014], ["Mg", "1a", 0.8692, 0, 0.7502], ["Mg", "1a", 0.9219, 0, 0.3759], ["Mg", "1a", 0.9344, 0, 0.8756], ["Mg", "1b", 0.0139, 0.5, 0.0623], ["Mg", "1b", 0.0186, 0.5, 0.1872], ["Mg", "1b", 0.8453, 0.5, 0.5637], ["Mg", "1b", 0.8519, 0.5, 0.6878], ["Mg", "1b", 0.8815, 0.5, 0.4389], ["Mg", "1b", 0.8974, 0.5, 0.813], ["Mg", "1b", 0.9692, 0.5, 0.3127], ["Mg", "1b", 0.9721, 0.5, 0.9379], ["Mg", "2c", 0.0014, 0.3338, 0.2498], ["Mg", "2c", 0.0011, 0.3336, 0.9999], ["Mg", "2c", 0.014, 0.1661, 0.0622], ["Mg", "2c", 0.0161, 0.1661, 0.1872], ["Mg", "2c", 0.0194, 0.3332, 0.1244], ["Mg", "2c", 0.8447, 0.3335, 0.6253], ["Mg", "2c", 0.8459, 0.1667, 0.5635], ["Mg", "2c", 0.8517, 0.1667, 0.6877], ["Mg", "2c", 0.8559, 0.3336, 0.5012], ["Mg", "2c", 0.8681, 0.3334, 0.75], ["Mg", "2c", 0.8794, 0.1657, 0.4388], ["Mg", "2c", 0.8963, 0.166, 0.8128], ["Mg", "2c", 0.921, 0.3336, 0.376], ["Mg", "2c", 0.9345, 0.3334, 0.8757], ["Mg", "2c", 0.9686, 0.1669, 0.3129], ["Mg", "2c", 0.9715, 0.1661, 0.9382], ["H", "1a", 0.1405, 0, 0.5445], ["H", "1a", 0.1405, 0, 0.6676], ["H", "1a", 0.1755, 0, 0.4204], ["H", "1a", 0.1815, 0, 0.7905], ["H", "1a", 0.2265, 0, 0.9153], ["H", "1a", 0.2555, 0, 0.2949], ["H", "1a", 0.2765, 0, 0.0413], ["H", "1a", 0.2845, 0, 0.1673], ["H", "1a", 0.5725, 0, 0.5842], ["H", "1a", 0.5845, 0, 0.7096], ["H", "1a", 0.5985, 0, 0.4579], ["H", "1a", 0.6355, 0, 0.8355], ["H", "1a", 0.6605, 0, 0.3304], ["H", "1a", 0.6875, 0, 0.9601], ["H", "1a", 0.7175, 0, 0.206], ["H", "1a", 0.7265, 0, 0.0832], ["H", "1b", 0.1325, 0.5, 0.6066], ["H", "1b", 0.1525, 0.5, 0.4822], ["H", "1b", 0.1535, 0.5, 0.729], ["H", "1b", 0.2105, 0.5, 0.8528], ["H", "1b", 0.2135, 0.5, 0.3575], ["H", "1b", 0.2605, 0.5, 0.9781], ["H", "1b", 0.2765, 0.5, 0.2302], ["H", "1b", 0.2845, 0.5, 0.1045], ["H", "1b", 0.5745, 0.5, 0.6464], ["H", "1b", 0.5785, 0.5, 0.521], ["H", "1b", 0.6095, 0.5, 0.7728], ["H", "1b", 0.6285, 0.5, 0.3937], ["H", "1b", 0.6535, 0.5, 0.8976], ["H", "1b", 0.6925, 0.5, 0.2674], ["H", "1b", 0.7105, 0.5, 0.0217], ["H", "1b", 0.7255, 0.5, 0.145], ["H", "2c", 0.2295, 0.3324, 0.9156], ["H", "2c", 0.2495, 0.3331, 0.295], ["H", "2c", 0.2625, 0.1679, 0.9787], ["H", "2c", 0.2785, 0.333, 0.0418], ["H", "2c", 0.2795, 0.1669, 0.2303], ["H", "2c", 0.2815, 0.333, 0.1671], ["H", "2c", 0.2845, 0.1688, 0.1042], ["H", "2c", 0.5745, 0.1671, 0.5208], ["H", "2c", 0.5755, 0.3332, 0.5842], ["H", "2c", 0.5765, 0.1661, 0.6468], ["H", "2c", 0.5835, 0.3339, 0.7097], ["H", "2c", 0.5995, 0.332, 0.4584], ["H", "2c", 0.6035, 0.1664, 0.7729], ["H", "2c", 0.6245, 0.167, 0.3941], ["H", "2c", 0.6355, 0.3321, 0.8356], ["Si", "2c", 0.2237, 0.1664, 0.6068], ["Si", "2c", 0.2259, 0.3341, 0.5465], ["Si", "2c", 0.2276, 0.334, 0.6672], ["Si", "2c", 0.2363, 0.1654, 0.487], ["Si", "2c", 0.2411, 0.1661, 0.7277], ["Si", "2c", 0.2642, 0.3342, 0.4275], ["Si", "2c", 0.2656, 0.3336, 0.7876], ["Si", "2c", 0.3015, 0.1654, 0.8468], ["Si", "2c", 0.3011, 0.1663, 0.3674], ["Si", "2c", 0.5653, 0.1646, 0.9033], ["Si", "2c", 0.5739, 0.3353, 0.3224], ["Si", "2c", 0.605, 0.3339, 0.9627], ["Si", "2c", 0.6117, 0.1656, 0.2631], ["Si", "2c", 0.624, 0.1663, 0.0222], ["Si", "2c", 0.6313, 0.3332, 0.2032], ["Si", "2c", 0.6352, 0.3326, 0.0825], ["Si", "2c", 0.6374, 0.1655, 0.1428], ["O", "1a", 0.0028, 0, 0.5445], ["O", "1a", 0.0045, 0, 0.6676], ["O", "1a", 0.0376, 0, 0.4204], ["O", "1a", 0.0417, 0, 0.7905], ["O", "1a", 0.0889, 0, 0.9153], ["O", "1a", 0.116, 0, 0.2949], ["O", "1a", 0.1405, 0, 0.0413], ["O", "1a", 0.1491, 0, 0.1673], ["O", "1a", 0.3033, 0, 0.6045], ["O", "1a", 0.3166, 0, 0.4851], ["O", "1a", 0.3227, 0, 0.7249], ["O", "1a", 0.3697, 0, 0.8394], ["O", "1a", 0.3748, 0, 0.3688], ["O", "1a", 0.4905, 0, 0.9124], ["O", "1a", 0.5205, 0, 0.2613], ["O", "1a", 0.5505, 0, 0.1436], ["O", "1a", 0.5535, 0, 0.0225], ["O", "1a", 0.7071, 0, 0.5842], ["O", "1a", 0.7215, 0, 0.7096], ["O", "1a", 0.7366, 0, 0.4579], ["O", "1a", 0.7726, 0, 0.8355], ["O", "1a", 0.7987, 0, 0.3304], ["O", "1a", 0.8263, 0, 0.9601], ["O", "1a", 0.856, 0, 0.206], ["O", "1a", 0.8641, 0, 0.0832], ["O", "1b", 0.0136, 0.5, 0.4822], ["O", "1b", 0.0164, 0.5, 0.729], ["O", "1b", 0.0731, 0.5, 0.8528], ["O", "1b", 0.0749, 0.5, 0.3575], ["O", "1b", 0.1242, 0.5, 0.9781], ["O", "1b", 0.1383, 0.5, 0.2302], ["O", "1b", 0.1491, 0.5, 0.1045], ["O", "1b", 0.3058, 0.5, 0.5451], ["O", "1b", 0.3102, 0.5, 0.6655], ["O", "1b", 0.3417, 0.5, 0.7827], ["O", "1b", 0.3438, 0.5, 0.4268], ["O", "1b", 0.4635, 0.5, 0.3174], ["O", "1b", 0.5265, 0.5, 0.9648], ["O", "1b", 0.5485, 0.5, 0.2056], ["O", "1b", 0.5545, 0.5, 0.0827], ["O", "1b", 0.711, 0.5, 0.6464], ["O", "1b", 0.716, 0.5, 0.521], ["O", "1b", 0.7479, 0.5, 0.7728], ["O", "1b", 0.7666, 0.5, 0.3937], ["O", "1b", 0.7926, 0.5, 0.8976], ["O", "1b", 0.8311, 0.5, 0.2674], ["O", "1b", 0.8494, 0.5, 0.0217], ["O", "1b", 0.863, 0.5, 0.145], ["O", "1b", 0.9961, 0.5, 0.6066], ["O", "2c", 0.003, 0.166, 0.6064], ["O", "2c", 0.0105, 0.3344, 0.5449], ["O", "2c", 0.014, 0.3332, 0.6681], ["O", "2c", 0.0183, 0.1665, 0.4834], ["O", "2c", 0.0206, 0.1664, 0.7293], ["O", "2c", 0.0428, 0.3328, 0.4215], ["O", "2c", 0.0468, 0.3329, 0.791], ["O", "2c", 0.0773, 0.1677, 0.3579], ["O", "2c", 0.0812, 0.168, 0.8536], ["O", "2c", 0.0902, 0.3324, 0.9156], ["O", "2c", 0.1121, 0.3331, 0.295], ["O", "2c", 0.1232, 0.1679, 0.9787], ["O", "2c", 0.1378, 0.1669, 0.2303], ["O", "2c", 0.1419, 0.333, 0.0418], ["O", "2c", 0.1466, 0.333, 0.1671], ["O", "2c", 0.1499, 0.1688, 0.1042], ["O", "2c", 0.307, 0.2624, 0.5773], ["O", "2c", 0.3106, 0.2381, 0.638], ["O", "2c", 0.3122, 0.2409, 0.5179], ["O", "2c", 0.3208, 0.2614, 0.6985], ["O", "2c", 0.3246, 0.2598, 0.4596], ["O", "2c", 0.3348, 0.233, 0.7588], ["O", "2c", 0.3638, 0.2664, 0.8179], ["O", "2c", 0.3855, 0.2453, 0.4027], ["O", "2c", 0.4425, 0.2237, 0.8748], ["O", "2c", 0.4725, 0.2343, 0.3458], ["O", "2c", 0.5034, 0.2647, 0.9323], ["O", "2c", 0.5158, 0.262, 0.2889], ["O", "2c", 0.5359, 0.247, 0.9923], ["O", "2c", 0.5441, 0.2375, 0.2306], ["O", "2c", 0.5508, 0.2533, 0.0511], ["O", "2c", 0.5533, 0.2586, 0.1709], ["O", "2c", 0.5568, 0.244, 0.1112], ["O", "2c", 0.7079, 0.3332, 0.5842], ["O", "2c", 0.7115, 0.1661, 0.6468], ["O", "2c", 0.7136, 0.1671, 0.5208], ["O", "2c", 0.7211, 0.3339, 0.7097], ["O", "2c", 0.7383, 0.332, 0.4584], ["O", "2c", 0.7434, 0.1664, 0.7729], ["O", "2c", 0.7616, 0.167, 0.3941], ["O", "2c", 0.7718, 0.3321, 0.8356], ["O", "2c", 0.7912, 0.1664, 0.8978], ["O", "2c", 0.7923, 0.3322, 0.3305], ["O", "2c", 0.825, 0.3338, 0.9604], ["O", "2c", 0.8309, 0.1652, 0.2679], ["O", "2c", 0.8511, 0.167, 0.0217], ["O", "2c", 0.8588, 0.333, 0.206], ["O", "2c", 0.8642, 0.1667, 0.1446], ["O", "2c", 0.8661, 0.3326, 0.0832]]}}, "values": {"volume_Å3_per_atom": 10.01, "density_g_per_cm3": 2.58, "formation_energy_eV_per_atom": -2.332, "band_gap_eV": 4.29, "least_direct_gap_eV": 4.29, "magnetic_order": "none"}, "measured": ["The calculation began from the structure of COD 9003103 (Capitani and Mellini, American Mineralogist, 2004)."], "notes_on_the_results": {"notes": ["Relaxed Mg₄₈Si₃₄O₈₅(OH)₆₂: space group Pm, 291 atoms in the primitive cell, 10.01 Å³ per atom, 2.58 g/cm³", "Neighbours: Mg1 to Mg32 have 6 O at 2.02 to 2.22 Å [MgO₆ octahedron, angles 81 to 102°]. H1, H18, H20 and H29 have 1 O at 0.97 Å, and face 2 O at 2.76 to 2.86 Å (O–H···O 114 to 118°, beyond van der Waals contact). H2, H15 to H17, H21, H30 and H32 have 1 O at 0.97 Å, and face 1 O at 2.75 to 2.83 Å (O–H···O 117 to 142°, beyond van der Waals contact). H3 has 1 O at 0.97 Å, and faces 2 O at 2.70 Å (O–H···O 117°). H4, H13, H14, H19 and H31 have 1 O at 0.97 Å, and face 1 O at 2.53 to 2.73 Å (O–H···O 120 to 146°). H5, H7, H10, H12, H22, H27, H37 to H41 and H44 have 1 O at 0.97 to 0.98 Å, and face 1 O at 1.93 to 2.00 Å (O–H···O 167 to 178°). H6, H23 and H28 have 1 O at 0.97 Å, and face 1 O at 2.26 to 2.44 Å (O–H···O 149 to 154°). H8, H9, H11, H24 to H26, H33 to H36, H42, H43 and H45 to H47 have 1 O at 0.97 Å, and face 1 O at 2.01 to 2.24 Å (O–H···O 155 to 168°). Si1 to Si17 have 4 O at 1.60 to 1.66 Å [SiO₄ tetrahedron, angles 102 to 116°]. O1 to O8, O18 to O32, O41 to O49, O59 to O65 and O83 to O90 have 1 H at 0.97 to 0.98 Å and 3 Mg at 2.02 to 2.12 Å. O9 to O17, O33 to O40, O66 to O74 and O76 to O82 have 2 Si at 1.63 to 1.66 Å (134 to 142° apart). O50 to O58 and O91 to O98 have 1 Si at 1.60 to 1.61 Å and 3 Mg at 2.12 to 2.22 Å. O75 has 2 Si at 1.61 Å (172° apart). The shortest Si–Si distance is 3.02 Å, Mg–Mg 3.04 Å and Mg–Si 3.26 Å.", "DFT ends in this structure from the starting structure.", "Formation energy: −2.332 eV per atom, from hcp Mg (space group P6_3/mmc), H₂ molecules, Si (space group Fd-3m) and O₂ molecules.", "Magnetism: no moments survive from a start with parallel spins.", "Band gap (PBEsol): 4.29 eV, direct, at Γ. The valence bands are as high at the zone-boundary point k = (0.5, 0, 0), to within 0.01 eV. Here k is in the reciprocal axes of the conventional cell."]}, "run_times": {"this_calculation": ["The learned potential PET-MAD, first guess at the structure, which DFT may not use (291 atoms): 5.5 min on 4 vCPUs (AMD EPYC).", "PBEsol single point, 4 runs (291 atoms): from 3.3 min (8 k-points, spin-polarised) to 9.2 min (20 k-points) on 16 vCPUs, summing to 20 min.", "PBEsol relaxation, 3 runs (291 atoms): from 3.4 min (8 k-points, 6 steps) to 5.1 min (9 k-points, 7 steps) on 16 vCPUs, summing to 12 min.", "PBEsol single point with band energies, 2 runs (291 atoms, 8 k-points): 6.0 min (bands at 26 k-points) and 7.4 min (bands at 25 k-points) on 16 vCPUs (AMD EPYC).", "Together these used 12 vCPU-hours."]}}